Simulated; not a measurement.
{"formula": "C7H7CuNO6", "space_group": "C2/c", "property": "relaxed structure and formation energy", "method": {"name": "r²SCAN+rVV10", "program": "dft", "known_error": "On molecular and organic crystals with hydrogen in our tests, none with a Hubbard U, it put 14 formation energies 0.1 eV per atom below their measured enthalpies, and made volumes 5% too small, on average. Its competing phases and elements may have used one too. Put on one zero, their energies agreed within 0.13 meV per atom in nine of ten, but about one magnetic run in fifty ended in another state."}, "notes": ["The hull is built from a list of measured and predicted phases of these elements, in the same method. Most of those were relaxed by a learned potential and then loosely by DFT, which in a few left the potential's cell as it was.", "In our tests the cohesive energies of 22 transition metals missed by 0.4 eV per atom on average, and a compound carries its elements' errors in proportion.", "The formation energy leaves out zero-point energy, which matters with so much hydrogen.", "An organic compound can lie far above the hull and still keep, since its bonds change only over high barriers.", "The groups are judged by their atoms' distances, and leave out bonds to metals.", "A label such as H1 counts that element's sites, in the structure's order.", "The formation energy is relative to N₂ molecules, H₂ molecules, fcc Cu, graphite and O₂ molecules.", "Our list of phases has no other structure of this formula, so none was compared.", "r²SCAN binds monovalent Cu in oxides too weakly against divalent Cu and the metal, by about 0.1 eV for each Cu atom in our test against measurement. So it makes Cu₂O unstable against CuO and Cu, though the real one is stable.", "Without a U, the gap in r²SCAN+rVV10 of a compound with moments on an open d shell can be several times too narrow.", "r²SCAN+rVV10 can choose the wrong magnetic order, or give one to a crystal that really has none."], "caution": "Some of these results are doubtful; see the notes after them.", "values": {"formation_energy_eV_per_atom": -0.615, "energy_above_hull_meV_per_atom": 157, "cohesive_energy_eV_per_atom": 4.99, "band_gap_eV": 1.59, "gap_is_direct": true, "least_direct_gap_eV": 1.59, "density_g_per_cm3": 2.24, "volume_Å3_per_atom": 8.9, "magnetic_order": "ferromagnetic", "kind_of_order_is_decided_in_this_method": false, "net_moment_μB_per_formula_unit": 1.0, "covalent_groups_of_non_metals_per_formula_unit": {"C7H3NO4": 1, "H2O": 2}, "dimensions_of_bonding": 2, "is_polar": false, "nearest_neighbours_Å": {"H–O": 0.99, "H–C": 1.08, "C–O": 1.25, "N–C": 1.34, "C–C": 1.39, "Cu–O": 1.93}, "neighbours": {"N": "2 C at 1.34 Å (119° apart) and 1 Cu at 2.09 Å", "H1 and H4": "1 C at 1.08 Å", "H2 and H3": "1 O at 0.99 Å, facing 1 O at 1.66 to 1.71 Å (O–H···O 176°)", "Cu": "6 O (2 at 1.93, 2 at 2.19 and 2 at 2.62 Å) and 1 N at 2.09 Å", "C1": "1 H at 1.08 Å and 2 C at 1.39 Å (C–C–C 120°)", "C2": "1 H at 1.08 Å, 1 N at 1.34 Å and 1 C at 1.39 Å (N–C–C 122°)", "C3": "3 C (2 at 1.39 and 1 at 1.50 Å)", "C4": "2 O at 1.25 and 1.27 Å (123° apart) and 1 C at 1.50 Å", "O1": "2 H at 0.99 Å (106° apart) and 1 Cu at 1.93 Å", "O2": "1 C at 1.27 Å and 1 Cu at 2.19 Å (C–O–Cu 101°)", "O3": "1 C at 1.25 Å and 1 Cu at 2.62 Å (C–O–Cu 82°)"}, "shortest_distances_of_other_pairs_Å": {"Cu–C": 2.74}, "lowest_mixture_of_other_formulas": [{"formula": "NH4HCO3", "space_group": "Pccn", "share_of_atoms": 0.455, "formation_energy_eV_per_atom": -0.965, "structure_is_from": "the Materials Project"}, {"formula": "C", "share_of_atoms": 0.227}, {"formula": "CO2", "space_group": "Pa-3", "share_of_atoms": 0.136, "formation_energy_eV_per_atom": -1.384, "structure_is_from": "the Materials Project"}, {"formula": "H2O", "space_group": "R-3", "share_of_atoms": 0.136, "formation_energy_eV_per_atom": -1.067, "structure_is_from": "the Materials Project"}, {"formula": "Cu", "share_of_atoms": 0.045}], "energy_above_that_mixture_meV_per_atom": 157}, "measured": ["The calculation began from the structure of COD 2221862 (Du et al., Acta Crystallographica E, 2009, doi:10.1107/S1600536809013889).", "Measured: volume 9.90 Å³/atom (298 K, diffraction)."], "structure": {"cell": {"a": 10.082, "b": 11.804, "c": 6.843, "beta": 105.83}, "sites": [["N", "4e", 0, 0.1606, 0.25], ["H", "4e", 0, 0.8343, 0.25], ["H", "8f", -0.0773, 0.4056, 0.8874], ["H", "8f", 0.1096, 0.2746, 0.6004], ["H", "8f", 0.1959, 0.1532, 0.2147], ["Cu", "4e", 0, 0.3376, 0.25], ["C", "4e", 0, 0.926, 0.25], ["C", "8f", 0.1108, 0.1028, 0.2336], ["C", "8f", 0.1167, 0.0148, 0.7389], ["C", "8f", 0.2438, 0.0778, 0.7297], ["O", "8f", 0.0406, 0.3342, 0.5428], ["O", "8f", 0.1444, 0.4761, 0.2484], ["O", "8f", 0.2345, 0.1825, 0.7005]], "relaxed_in": "r²SCAN+rVV10", "before_relaxation": {"source": "a measured one from the Crystallography Open Database", "space_group": "C2/c", "cell": {"a": 10.129, "b": 12.067, "c": 7.277, "beta": 101.58}, "sites": [["N", "4e", 0, 0.1614, 0.25], ["H", "4e", 0, 0.8557, 0.25], ["H", "8f", 0.0216, 0.3839, 0.9218], ["H", "8f", 0.0774, 0.2935, 0.5896], ["H", "8f", 0.1891, 0.1426, 0.2287], ["Cu", "4e", 0, 0.3395, 0.25], ["C", "4e", 0, 0.9328, 0.25], ["C", "8f", 0.1115, 0.1037, 0.238], ["C", "8f", 0.1163, 0.0104, 0.739], ["C", "8f", 0.2438, 0.0748, 0.7309], ["O", "8f", 0.0229, 0.3389, 0.5245], ["O", "8f", 0.1503, 0.4768, 0.2667], ["O", "8f", 0.2353, 0.1761, 0.7223]]}}, "notes_on_the_results": {"notes": ["DFT reaches this structure both by itself and after a learned potential has taken the relaxation's first steps. No distortion of lower symmetry was looked for, except any that an order of spins or orbitals brings, so the crystal may be unstable against one.", "Another state ties with parallel spins, which are shown by convention.", "The lowest orders that were compared lie within 1 meV per magnetic atom of each other, so in this method the crystal would order only below about 10 K, if at all, unless other pairs of spins couple more strongly.", "Its volume ends 10% smaller than in the measured structure from which it began. The calculation leaves out thermal and zero-point expansion.", "The strongest bonds, judged by their lengths, form layers, and the shortest contact between those is H–O at 1.66 Å. Between atoms other than H it is O–O at 2.65 Å.", "The magnetic order is undecided, since the lowest states are too close to rank with confidence.", "The gap depends on the order: in r²SCAN+rVV10 and on the same k-points, another state, with opposed spins and no net moment, has a gap that is 0.14 eV wider.", "The band gap is direct, at Γ. Both edges of the gap belong to the minority spin."]}, "run_times": {"relaxation_and_ground_state": ["The learned potential PET-MAD, first guess at the structure, which DFT may not use (44 atoms): 24 s on 4 vCPUs (Intel Xeon).", "r²SCAN+rVV10 single point, 22 runs: from 6 s (44 atoms, 24 k-points, light settings) to 43 s (88 atoms, 48 k-points, spin-polarised, light settings) on 16 vCPUs (AMD EPYC), summing to 7.2 min.", "r²SCAN+rVV10 relaxation, 8 runs (spin-polarised): from 12 s (44 atoms, 24 k-points, 2 steps) to 3.2 min (88 atoms, 12 k-points, 13 steps) on 16 vCPUs, summing to 6.7 min.", "r²SCAN+rVV10 single point with band energies, 2 runs (44 atoms, 96 k-points, spin-polarised): 27 s (bands at 5 k-points) and 36 s (bands at 69 k-points) on 16 vCPUs (AMD EPYC).", "Together these used 4.0 vCPU-hours."]}}